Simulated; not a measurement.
{"formula": "LaNi4Zn", "space_group": "P-6m2", "property": "relaxed structure and formation energy", "method": {"name": "r²SCAN", "program": "dft", "known_error": "On alloys and other crystals with few anions or none in our tests, it missed measured formation enthalpies by 0.05 eV per atom and volumes by 1.5% on average. Its competing phases and elements may have used any of our builds. Put on one zero, their energies agreed within 0.13 meV per atom in nine of ten, but about one magnetic run in fifty ended in another state."}, "notes": ["A learned potential took the relaxation's first steps, and DFT finished it. No distortion of lower symmetry was looked for, except any that an order of spins or orbitals brings, so the crystal may be unstable against one.", "The hull is built from a list of measured and predicted phases of these elements, in the same method. Most of those were relaxed by a learned potential and then loosely by DFT, which in a few left the potential's cell as it was.", "In our tests the cohesive energies of 22 transition metals missed by 0.4 eV per atom on average, and a compound carries its elements' errors in proportion.", "The states at the Fermi level are averaged over about 0.1 eV.", "A label such as Ni1 counts that element's sites, in the structure's order.", "The formation energy is relative to double hcp La, ferromagnetic fcc Ni and hcp Zn.", "The relaxed crystal is itself among the listed phases, one from the Materials Project."], "structure": {"cell": {"a": 5.075, "c": 3.91}, "sites": [["La", "1a", 0, 0, 0], ["Ni", "1c", "1/3", "2/3", 0], ["Ni", "3k", 0.497, 0.503, 0.5], ["Zn", "1e", "2/3", "1/3", 0]], "relaxed_in": "r²SCAN", "before_relaxation": {"source": "a calculated one from the Materials Project", "space_group": "P-6m2", "cell": {"a": 5.075, "c": 3.909}, "sites": [["La", "1a", 0, 0, 0], ["Ni", "1c", "1/3", "2/3", 0], ["Ni", "3k", 0.4969, 0.5031, 0.5], ["Zn", "1e", "2/3", "1/3", 0]]}}, "values": {"formation_energy_eV_per_atom": -0.286, "energy_above_hull_meV_per_atom": 18, "cohesive_energy_eV_per_atom": 4.29, "band_gap_eV": 0.0, "states_at_fermi_level_per_eV_per_atom": 0.67, "unenhanced_sommerfeld_coefficient_mJ_per_K2_per_mol_of_atoms": 1.59, "density_g_per_cm3": 8.36, "volume_Å3_per_atom": 14.54, "magnetic_order": "none", "dimensions_of_bonding": 3, "is_polar": false, "nearest_neighbours_Å": {"Ni–Ni": 2.43, "Ni–Zn": 2.46, "La–Ni": 2.93}, "neighbours": {"La": "15 Ni (3 at 2.93 and 12 at 3.20 Å), 3 Zn at 2.93 Å and 2 La at 3.91 Å", "Ni1": "6 Ni at 2.43 Å, 3 La at 2.93 Å and 3 Zn at 2.93 Å", "Ni2": "6 Ni (2 at 2.43, 2 at 2.49 and 2 at 2.58 Å), 2 Zn at 2.46 Å and 4 La at 3.20 Å [icosahedron]", "Zn": "9 Ni (6 at 2.46 and 3 at 2.93 Å) and 3 La at 2.93 Å"}, "shortest_distances_of_other_pairs_Å": {"Zn–Zn": 3.91}, "lowest_mixture_of_other_formulas": [{"formula": "LaNi5", "space_group": "P6/mmm", "share_of_atoms": 0.5, "formation_energy_eV_per_atom": -0.235, "structure_is_from": "the Materials Project"}, {"formula": "LaNi3Zn2", "space_group": "P6/mmm", "share_of_atoms": 0.5, "formation_energy_eV_per_atom": -0.365, "structure_is_by_analogy": true}], "energy_above_that_mixture_meV_per_atom": 14}, "notes_on_the_results": {"notes": ["The crystal lies 18 meV per atom above another structure of this formula, one built by analogy with a form of LaNi₄Al, in space group Cmmm. That structure has a formation energy of −0.304 eV per atom and 14.5 Å³ per atom, and is listed with 6 atoms in its primitive cell. On its own mesh of k-points, that structure's gap is zero in r²SCAN.", "No lower state came from starting with parallel or opposed spins."]}, "run_times": {"relaxation_and_ground_state": ["r²SCAN single point, 14 runs: from 6 s (6 atoms, 490 k-points, light settings) to 27 s (12 atoms, 216 k-points, spin-polarised, light settings) on 4 vCPUs (AMD EPYC), summing to 3.4 min.", "r²SCAN single point (12 atoms, 240 k-points, spin-polarised, light settings): 15 s on 16 vCPUs (AMD EPYC).", "r²SCAN relaxation (6 atoms, 640 k-points, 5 steps): 18 s on 4 vCPUs (AMD EPYC).", "r²SCAN single point with band energies (6 atoms, 640 k-points, bands at 213 k-points): 16 s on 4 vCPUs (AMD EPYC).", "Together these used 20 vCPU-minutes."]}}